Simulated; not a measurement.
{"formula": "SrTi2O5", "space_group": "C2", "property": "Seebeck coefficient against doping and temperature", "of": {"carriers": "electrons"}, "method": {"name": "Boltzmann equation at a constant relaxation time, on HSE06's bands with spin–orbit coupling, as our own script fitted them to its levels and r²SCAN's", "program": "The DFT code and BoltzTraP2 26.3.1", "known_error": "In our only tests with gaps over 1 eV in r²SCAN, on three oxides and TiCoSb, whose gaps reach 2.2 eV, it fell short of all 14 measured coefficients, typically by a third. Our checks add no k-points between the lines that a note describes, so a value can occasionally be off by several times what they show, above all where many bands cross near an edge, as in a supercell."}, "notes": ["Each mass is that of one parabolic band with as many electrons and the same conductivity or Seebeck coefficient.", "The values without an axis are for grains of all orientations side by side. In so low a symmetry the axes are the conductivity's principal ones, which are found anew at each doping and temperature.", "While one sign of carrier conducts, the coefficient depends on how the relaxation time changes with energy, and not on its length. The second set of values has scattering in proportion to the density of states, which in doped crystals missed measurements by more, nearly always falling short, and sometimes had the wrong sign.", "The highest power factor is sought among the dopings of 10¹⁷ to 10²¹ per cm³ that give the coefficient the carriers' own sign, and leave the Fermi level within 0.5 eV of the gap.", "Doping only moves the Fermi level in the static crystal's bands, which is crude at 10²¹ per cm³. Phonon drag and polarons are left out, and whether the crystal can be so doped or so heated isn't calculated.", "The remaining notes are on the crystal's structure and ground state.", "The gap in r²SCAN is typically 20 to 30% too narrow, by our tests."], "values": {"net_doping_per_cm3": [1e+18, 1e+19, 1e+20, 1e+21], "seebeck_coefficient_microvolt_per_K": {"300 K": [-503, -308, -132, -35], "600 K": [-596, -398, -208, -67], "900 K": [-650, -452, -258, -96]}, "seebeck_coefficient_with_scattering_by_density_of_states_microvolt_per_K": {"300 K": [-452, -257, -90, -2], "600 K": [-540, -343, -156, -25], "900 K": [-592, -394, -202, -49]}, "seebeck_coefficient_by_axis_microvolt_per_K": {"best conducting": {"300 K": [-506, -310, -136, -41], "600 K": [-604, -406, -218, -79], "900 K": [-662, -464, -271, -109]}, "second": {"300 K": [-504, -308, -133, -25], "600 K": [-594, -397, -206, -51], "900 K": [-642, -444, -250, -75]}, "third": {"300 K": [-493, -297, -116, -5], "600 K": [-560, -362, -165, -3], "900 K": [-595, -397, -199, -24]}}, "conductivity_over_relaxation_time_1e18_per_ohm_m_s": {"300 K": [0.028, 0.28, 2.7, 19], "600 K": [0.025, 0.25, 2.4, 18], "900 K": [0.023, 0.23, 2.2, 17]}, "conductivity_over_relaxation_time_by_axis_1e18_per_ohm_m_s": {"best conducting": {"300 K": [0.047, 0.47, 4.5, 38], "600 K": [0.044, 0.44, 4.3, 37], "900 K": [0.041, 0.41, 4.0, 36]}, "second": {"300 K": [0.026, 0.25, 2.4, 17], "600 K": [0.023, 0.23, 2.2, 16], "900 K": [0.02, 0.2, 1.9, 14]}, "third": {"300 K": [0.012, 0.12, 1.1, 2.5], "600 K": [0.0093, 0.092, 0.82, 2.5], "900 K": [0.0067, 0.067, 0.6, 2.3]}}, "fermi_level_above_the_conduction_band_bottom_eV": {"300 K": [-0.09, -0.02, 0.06, 0.28], "600 K": [-0.23, -0.11, 0.02, 0.27], "900 K": [-0.4, -0.22, -0.03, 0.25]}, "conductivity_mass_in_electron_masses": {"300 K": [1.0, 1.0, 1.0, 1.5], "600 K": [1.1, 1.1, 1.2, 1.5], "900 K": [1.2, 1.2, 1.3, 1.6]}, "seebeck_mass_in_electron_masses": {"300 K": [1.1, 1.1, 1.1, 1.2], "600 K": [1.1, 1.1, 1.1, 1.2], "900 K": [1.1, 1.1, 1.1, 1.1]}, "highest_power_factor_over_relaxation_time_1e10_W_per_m_K2_s": {"300 K": 4.7, "600 K": 12, "900 K": 19}, "doping_at_that_power_factor_per_cm3": {"300 K": 9e+19, "600 K": 2e+20, "900 K": 4e+20}, "seebeck_coefficient_at_that_power_factor_microvolt_per_K": {"300 K": -138, "600 K": -152, "900 K": -156}, "gap_of_these_bands_eV": 3.55}, "structure": {"cell": {"a": 16.694, "b": 3.867, "c": 9.293, "beta": 102.14}, "sites": [["Sr", "2a", 0, 0, 0], ["Sr", "4c", 0.1409, 0.0014, 0.5013], ["Ti", "4c", 0.0384, 0.5237, 0.7088], ["Ti", "4c", 0.162, 0.4955, 0.1957], ["Ti", "4c", 0.2068, 0.4926, 0.8715], ["O", "2b", 0, 0.4898, 0.5], ["O", "4c", 0.0356, 0.9899, 0.7093], ["O", "4c", 0.0512, 0.4913, 0.1911], ["O", "4c", 0.1095, 0.4956, 0.9291], ["O", "4c", 0.154, 0.4966, 0.6804], ["O", "4c", 0.1725, 0.9949, 0.1638], ["O", "4c", 0.202, 0.498, 0.3851], ["O", "4c", 0.2356, 0.9942, 0.8964]], "relaxed_in": "r²SCAN", "starting_structure": "a guess, made by putting other elements into another crystal's structure, and relaxing or resizing it with learned potentials"}, "ground_state": {"method": "r²SCAN", "program": "dft", "energy_above_hull_meV_per_atom": 11, "magnetic_order": "none"}, "notes_on_the_results": {"notes": ["The bands are r²SCAN's, corrected by a fit to HSE06's own levels at 36 k-points. Near the edges the fit misses a point that is left out of it by about 4 meV, on average.", "The bands have a gap of 3.55 eV, against a gap of 2.46 eV in r²SCAN with spin–orbit coupling.", "Within 0.3 eV of their bottom, the conduction bands have minima at the zone-boundary point k = (1, 0, −0.5) (one valley) and at the zone-boundary point k = (1, 0, 0) (one valley, 0.26 eV higher). Here k is in the reciprocal axes of the conventional cell. Valleys with a barrier of under 15 meV between them count as one. Where two bands cross, the interpolation can make the crossing look like a valley.", "The sums count the calculated bands' states within 1.2 eV of the band edges, with BoltzTraP2's limit on the Fermi function's argument (fd._FD_XMAX) set to 60. For the second set, our script finds the mean squared velocity at each energy in bins of 0.005 meV, on up to eight randomly shifted k-meshes.", "BoltzTraP2 interpolated the bands from 346 k-points that symmetry leaves distinct, and misses further points near the edges by about 1 meV. The crystal's lattice planes lie up to 9.1 Å apart, so each k-point near a band edge was put on a line of 12 across the zone, at right angles to those planes. As a check, the sums were repeated with lines of half as many, and with a Fourier series that is smoother from one line to the next, each time with other random shifts. That changes the given tables of Seebeck coefficients and conductivities by 1% or less, with a coefficient's size taken as at least 86 μV/K and at most 500."]}, "run_times": {"this_property": ["r²SCAN+SOC single point with band energies, 5 runs (24 atoms, 36 k-points): from 25 s (bands at 6 k-points) to 61 s (bands at 47 k-points) on 16 vCPUs (AMD EPYC), summing to 3.6 min.", "Gaussian-process model of a hybrid's correction to the bands, 3 runs: 2 s each on 4 vCPUs (AMD EPYC), summing to 6 s.", "HSE06+SOC single point with band energies, 4 runs (24 atoms, 15 k-points, light settings): from 1.8 min (bands at 6 k-points) to 2.2 min (bands at 9 k-points) on 32 vCPUs (AMD EPYC), summing to 7.9 min.", "r²SCAN+SOC single point with band energies, 4 runs (24 atoms, 36 k-points, bands at 60 k-points): 83 s to 3.9 min each on 16 vCPUs (Intel Xeon), summing to 9.4 min.", "BoltzTraP2, band interpolation and Boltzmann transport, 3 runs (24 atoms, 30 bands): from 26 s (178 irreducible k-points) to 36 s (346 irreducible k-points) on 4 vCPUs (Intel Xeon), summing to 96 s.", "BoltzTraP2, band interpolation and search for valleys (24 atoms, 30 bands, 112 irreducible k-points): 2 s on 4 vCPUs (Intel Xeon).", "Together these used 7.8 vCPU-hours."]}}